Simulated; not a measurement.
{"formula": "Ag2CuIn", "space_group": "I-4m2", "property": "electric field gradients and quadrupole couplings", "method": {"name": "r²SCAN", "program": "dft", "known_error": "In our tests on 74 crystals, 83 quadrupole couplings of various elements lay typically 10% from the measured ones, and within 25% four times in five, though small ones can be far off."}, "notes": ["The gradients are for atoms at rest. Vzz is the tensor's principal value of largest size. A coupling is the size of eQVzz/h, for the isotope's tabulated quadrupole moment Q (Stone, IAEA, INDC(NDS)-0833, 2021). A site's number counts its element's sites in the structure's order.", "Spin–orbit coupling is left out, which can move the gradients at and beside In. In our tests it moved some heavy elements' by next to nothing, and Bi's in Bi₂Se₃ by over half."], "caution": "Some of these results are doubtful; see the notes after them.", "structure": {"cell": {"a": 4.154, "c": 7.827}, "sites": [["Ag", "2a", 0, 0, 0], ["Ag", "2c", 0, 0.5, 0.25], ["Cu", "2b", 0, 0, 0.5], ["In", "2d", 0, 0.5, 0.75]], "relaxed_in": "r²SCAN", "starting_structure": "a calculated one from the Alexandria database"}, "values": {"sites": {"Ag1": {"Vzz_1e21_V_per_m2": 1.64, "asymmetry": 0.0}, "Ag2": {"Vzz_1e21_V_per_m2": -1.24, "asymmetry": 0.0}, "Cu": {"Vzz_1e21_V_per_m2": 1.2, "asymmetry": 0.0, "Vzz_axis": "along c", "isotope": "63Cu", "quadrupole_coupling_size_MHz": 6.4, "highest_NQR_line_MHz": 3.2}, "In": {"Vzz_1e21_V_per_m2": null}}}, "ground_state": {"method": "r²SCAN", "program": "dft", "energy_above_hull_meV_per_atom": 73, "magnetic_order": "none"}, "notes_on_the_results": {"notes": ["In 10²¹ V/m², Vzz comes out as +0.08 (asymmetry 0.00) at In. That isn't given as a value, since it changes much with the k-points.", "By Löwdin's projections, Cu's d orbitals hold 9.81 electrons, and dxy + dx²−y² − (dxz + dyz)/2 − dz² is +0.01, with z along the axis of Vzz. These counts move charge from anions to cations, so they compare only between sites with like neighbours, and to about 0.03 electron. A positive imbalance makes Vzz more positive, but uneven p orbitals, which aren't counted, often outweigh it.", "At Ag1 and Ag2, a coarser mesh of k-points may change the gradient by up to a quarter, or by 0.04 × 10²¹ V/m² where it is small.", "The remaining notes are on the crystal's structure and ground state.", "The crystal's relaxation began in space group Imm2 with 4 atoms in the primitive cell, and ended within 0.03 Å of the higher symmetry of space group I-4m2."]}, "run_times": {"this_property": ["r²SCAN single point with electric field gradients (4 atoms, 16,000 k-points): 43 s on 16 vCPUs (Intel Xeon).", "r²SCAN single point with electric field gradients (4 atoms, 6,400 k-points): 46 s on 4 vCPUs (Intel Xeon).", "r²SCAN single point (4 atoms, 3,456 k-points): 29 s on 4 vCPUs (Intel Xeon).", "Together these used 16 vCPU-minutes."]}}